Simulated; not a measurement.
{"formula": "H5As3O10", "space_group": "P-1", "property": "surface energy and band edges", "of": {"face": "(1 1 1)", "termination": "H, with half a plane of O at 0.23 Å, half a plane of O at 1.22 Å and O at 1.56 Å beneath it as cut"}, "method": {"name": "r²SCAN+rVV10 on a slab, with HSE06 for the band edges that are marked so", "program": "dft", "known_error": "In our tests on ten faces, ionisation energies were on average 0.4 eV off in HSE06 and 0.8 in r²SCAN, and up to 1.1 and 1.7 too low (MgO), and seven faces' affinities 0.3 and 0.4 eV off on average, and up to 0.9 and 1.2; the surface energy is untested."}, "notes": ["The band edges are the crystal's own, and leave out the face's states in the gap.", "Layers, chains or molecules can stay where the learned potential left them, with forces under the limit, so the outer atoms' moves are unsure.", "The cut isn't flat, but goes round some atoms.", "The cut breaks 2.9 As–O (1.86 Å) bonds per nm², besides 5.9 H···O (1.64 to 1.82 Å) hydrogen bonds, for the two new faces together.", "The slab is bare and stoichiometric. A learned potential (PET-OMat) chose its cut and starting positions, from which r²SCAN+rVV10 relaxed it, with its middle held. A reconstruction may have been missed.", "The remaining notes are on the crystal's structure and ground state.", "The gap in r²SCAN+rVV10 is typically 20 to 30% too narrow, by our tests."], "caution": "Some of these results are doubtful; see the notes after them.", "values": {"surface_energy_J_per_m2": 0.46, "ionisation_energy_eV": 8.96, "electron_affinity_eV": 4.78, "ionisation_energy_hse06_eV": 9.89, "electron_affinity_hse06_eV": 4.35, "gap_at_face_eV": 3.53, "filled_surface_states_above_valence_top_eV": 0.66, "tensile_surface_stress_averaged_over_directions_N_per_m": 0.6, "outer_atoms_move_out_from_slab_middle_A": {"H": -0.63}}, "structure": {"cell": {"a": 4.666, "b": 5.645, "c": 7.128, "alpha": 100.49, "beta": 98.03, "gamma": 100.67}, "sites": [["H", "1a", 0, 0, 0], ["H", "2i", 0.2205, 0.6654, 0.8937], ["H", "2i", 0.439, 0.3009, 0.3293], ["As", "1f", 0.5, 0, 0.5], ["As", "2i", 0.1079, 0.2591, 0.7727], ["O", "2i", 0.0004, 0.794, 0.021], ["O", "2i", 0.1817, 0.735, 0.3979], ["O", "2i", 0.3228, 0.5515, 0.8169], ["O", "2i", 0.3341, 0.0633, 0.7229], ["O", "2i", 0.3096, 0.1986, 0.3945]], "relaxed_in": "r²SCAN+rVV10", "starting_structure": "a calculated one from the Materials Project", "slab": {"atoms": 108, "thickness_A": 15.8, "surface_cell": {"a": 7.96, "b": 9.05, "gamma": 70.6}}}, "ground_state": {"method": "r²SCAN+rVV10", "program": "dft", "energy_above_hull_meV_per_atom": 0, "magnetic_order": "none"}, "notes_on_the_results": {"notes": ["Relaxing moves H atoms by up to 1.6 Å, so the values are of a face that has rearranged, and may no longer end as it was cut."]}, "run_times": {"this_property": ["The learned potential PET-OMat, first guess at the structure, which DFT may not use (18 atoms): 11 s on 4 vCPUs (AMD EPYC).", "The learned potential PET-OMat, screening and relaxations of candidate slabs, 4 runs: from 2.3 min (at most 128 atoms, 1 face) to 13 min (at most 128 atoms, 14 faces) on 16 vCPUs (AMD EPYC), summing to 29 min.", "r²SCAN+rVV10 relaxation in a fixed cell, 6 runs (cell with vacuum): from 22 s (36 atoms, 12 k-points, 10 steps) to 85 s (108 atoms, 4 k-points, 16 steps) on 16 vCPUs (AMD EPYC), summing to 4.7 min.", "r²SCAN+rVV10 single point, 12 runs: from 6 s (18 atoms, 75 k-points) to 61 s (180 atoms, 9 k-points, cell with vacuum) on 16 vCPUs (AMD EPYC), summing to 4.0 min.", "r²SCAN+rVV10 single point with band energies, 3 runs (cell with vacuum): from 32 s (54 atoms, 15 k-points, bands at 29 k-points) to 2.0 min (180 atoms, 9 k-points, bands at 17 k-points) on 16 vCPUs (AMD EPYC), summing to 3.6 min.", "r²SCAN+rVV10 single point with band energies, 2 runs (18 atoms, bands at 1 k-point): 6 s (30 k-points) and 9 s (48 k-points) on 4 vCPUs (AMD EPYC).", "HSE06 single point with band energies (18 atoms, 30 k-points, bands at 2 k-points): 14 s on 16 vCPUs (AMD EPYC).", "HSE06 single point, 3 runs (cell with vacuum): from 18 s (36 atoms, 6 k-points) to 1.8 min (108 atoms, 4 k-points) on 16 vCPUs (AMD EPYC), summing to 3.1 min.", "Together these used 12 vCPU-hours.", "These runs were for 3 cuts of its faces together."]}}